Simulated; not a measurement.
{"formula": "Hf4CuZn3", "space_group": "P4/mmm", "property": "magnetic ground state among collinear orders", "method": {"name": "r²SCAN", "program": "dft", "known_error": "On metals with no moment on V to Ni or in an f shell in our tests, it told rightly whether a magnet has a net moment or is an antiferromagnet in 4 of 7, gave moments to 7 of 18 that have no magnetic order, and made weak magnets' moments several times too large. Its competing phases and elements may have used any of our builds. Put on one zero, their energies agreed within 0.13 meV per atom in nine of ten, but about one magnetic run in fifty ended in another state."}, "notes": ["The moments are spins alone, and a site's is that within a sphere whose radius is about 0.4 of its atom's shortest bond.", "A label such as Hf1 counts that element's sites, in the structure's order.", "The values with spin–orbit coupling rest on a further run, with no atom moved and the spins started along c. All the others leave it out."], "caution": "Some of these results are doubtful; see the notes after them.", "structure": {"cell": {"a": 3.263, "c": 13.1}, "sites": [["Hf", "2g", 0, 0, 0.1205], ["Hf", "2g", 0, 0, 0.3737], ["Cu", "1c", 0.5, 0.5, 0], ["Zn", "1d", 0.5, 0.5, 0.5], ["Zn", "2h", 0.5, 0.5, 0.2475]], "relaxed_in": "r²SCAN", "starting_structure": "a calculated one from the Alexandria database"}, "values": {"magnetic_order": "antiferromagnetic", "kind_of_order_is_decided_in_this_method": false, "net_moment_μB_per_formula_unit": 0.0, "site_moments_μB": {"Hf1": [0.18, -0.18], "Cu": [0.06, -0.06]}, "with_spin_orbit": {"sizes_of_spin_moments_μB": {"Hf": {"from": 0.01, "to": 0.18}}}, "without_it_on_the_same_k_points": {"sizes_of_spin_moments_μB": {"Hf": {"from": 0.01, "to": 0.17}}}, "list_of_orders": [{"order": "the ground state's order (spins opposed in all of the Hf1–Hf1 pairs at 9.94 Å)", "energy_meV_per_magnetic_atom": -0.7}, {"order": "parallel spins", "energy_meV_per_magnetic_atom": 0}, {"order": "no moments", "energy_meV_per_magnetic_atom": 9.1}]}, "ground_state": {"method": "r²SCAN", "program": "dft", "energy_above_hull_meV_per_atom": 43}, "notes_on_the_results": {"notes": ["By their coarse meshes of k-points, the list's energies can be several meV off.", "The magnetic order is undecided, since the lowest states are too close to rank with confidence. One of them has a net moment of 0.7 μB per formula unit, and the values are for another. Spins are parallel out to 9.79 Å, and opposed in all of the Hf1–Hf1 pairs at 9.94 Å and in none at 10.29 Å. The spins form (001) layers 3.2 to 9.9 Å apart, two up and two down. DFT often gives a metal weak moments that the real one lacks, so this one's may not be real.", "This is the lowest state found from 13 collinear starts. The list's distances and energies, per magnetic atom, are from rougher runs with fewer k-points, on the structure relaxed from parallel spins. With the full k-points, and relaxed only where that promised a gain, this state lies 1.8 meV per magnetic atom below parallel spins. Relaxing this order promised next to no gain, so its structure is the one to which the parallel start relaxed. The atoms that count as magnetic here are half of the Hf."]}}